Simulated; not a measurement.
{"formula": "LuV0.25Cr0.75O3", "space_group": "Pnma", "property": "random alloy", "of": {"alloy": "LuV1-xCrxO3", "x": 0.75}, "method": {"name": "r²SCAN+U (U = 1 eV on Cr and 1 eV on V) on a special quasirandom cell of 80 atoms, at 0 K and without the entropy of mixing; the gap is HSE06's without spin–orbit coupling, from that cell's highest filled level to its lowest empty one", "program": "The DFT code, and icet 4.0 for the arrangement", "known_error": "In our tests on 44 magnetic insulators of 3d metals, HSE06 missed the measured gap, mostly an edge of absorption, by 0.7 eV on average, and was usually too wide."}, "notes": ["The gap is that of one small arrangement, whose outermost levels may lie on a few atoms, so it can differ in a larger cell.", "In our tests two codes' mixing energies differed by up to 1.3 meV per atom, which here would be 0.03 eV in the interaction parameter.", "r²SCAN+U can choose the wrong magnetic order for an end member, or give one to a crystal that really has none.", "The cell holds only 4 V atoms, so it is a rough stand-in for a random alloy.", "The distances are means over each shared site's 6 nearest atoms.", "The formation energy is relative to hcp Lu (ferromagnetic in r²SCAN, unlike the real metal; the moments lower that metal by about 25 meV per Lu atom), Cr's fitted energy, V's fitted energy and O₂'s fitted energy."], "structure": {"cell": {"a": 5.519, "b": 7.487, "c": 5.18}, "sites": [["Lu", "4c", 0.0721, 0.25, 0.4777], [{"V": 0.25, "Cr": 0.75}, "4a", 0, 0, 0], ["O", "4c", 0.4561, 0.25, 0.6202], ["O", "8d", 0.196, 0.5605, 0.6877]], "relaxed_in": "r²SCAN+U", "starting_structure": "one between the relaxed LuVO3 and LuCrO3, both begun in the structure of LuVO3, which is a calculated one from the Materials Project"}, "values": {"band_gap_eV": 3.05, "mixing_energy_meV_per_atom": 1.8, "interaction_parameter_eV_per_shared_site": 0.049, "formation_energy_eV_per_atom": -3.208, "net_spin_moment_μB_per_atom": 0.0, "mean_sizes_of_spin_moments_in_atomic_spheres_μB": {"Cr": 2.38, "V": 1.47}, "density_g_per_cm3": 8.52, "volume_Å3_per_atom": 10.7, "volume_above_vegards_law_percent": -0.1, "mean_nearest_neighbour_distances_Å": {"V–O": 2.01, "Cr–O": 1.99}}, "ground_state": {"method": "r²SCAN+U", "program": "dft", "energy_above_hull_meV_per_atom": 2}, "notes_on_the_results": {"notes": ["The cell's spins were started in the antiferromagnetic order that was found for LuCrO3, with its ions' orbitals filled as in the end members. Another cell, which was started in LuVO3's order, gave a mixing energy of 3.4 meV per atom, at x = 0.75. No other start was tried, so a lower state may exist, and a real alloy's spins may be disordered. The mixing energy is taken from each end member's own lowest state, which for LuVO3 is ferromagnetic.", "The structure is the supercell's average, in LuVO3's symmetry, and the atoms lie up to 0.04 Å from its sites. A learned potential took the relaxation's first steps, and DFT finished it."]}, "run_times": {"this_property": ["r²SCAN+U single point, 14 runs (20 atoms): from 8 s (24 k-points, spin-polarised, light settings) to 52 s (180 k-points, spin-polarised) on 4 vCPUs, summing to 6.1 min.", "r²SCAN+U single point, 17 runs (spin-polarised): from 15 s (20 atoms, 54 k-points, light settings) to 63 s (40 atoms, 96 k-points) on 16 vCPUs (AMD EPYC), summing to 8.3 min.", "r²SCAN+U search for the lowest filling of the orbitals, 2 runs (20 atoms, 18 k-points, spin-polarised, light settings): 2.2 to 14 min each on 4 vCPUs (Intel Xeon).", "r²SCAN+U relaxation (20 atoms, 90 k-points, spin-polarised, 9 steps): 2.0 min on 4 vCPUs (AMD EPYC 9R45).", "r²SCAN+U relaxation, 2 runs (spin-polarised, 4 steps): 45 s (20 atoms, 192 k-points) and 65 s (40 atoms, 3×3×3 k-mesh) on 16 vCPUs (AMD EPYC).", "r²SCAN+U single point with band energies, 3 runs (20 atoms, 192 k-points, spin-polarised): from 30 s (bands at 7 k-points) to 2.5 min (bands at 74 k-points) on 4 vCPUs, summing to 4.3 min.", "The learned potential PET-OMat, first guess at the structure, which DFT may not use (20 atoms): 12 s on 4 vCPUs (Intel Xeon).", "r²SCAN+U single point, 10 runs (20 atoms): from 15 s (54 k-points, light settings) to 26 s (54 k-points, spin-polarised, light settings) on 4 vCPUs (AMD EPYC), summing to 3.5 min.", "r²SCAN+U single point, 17 runs (spin-polarised): from 12 s (40 atoms, 3×3×3 k-mesh, light settings) to 21 min (80 atoms, 48 k-points) on 16 vCPUs (AMD EPYC), summing to 36 min.", "r²SCAN+U relaxation, 4 runs (spin-polarised): from 17 s (20 atoms, 54 k-points, 5 steps) to 16 min (80 atoms, 3×3×3 k-mesh, 7 steps) on 16 vCPUs (AMD EPYC), summing to 27 min.", "r²SCAN+U single point with band energies, 5 runs (spin-polarised): from 30 s (20 atoms, 200 k-points, bands at 101 k-points) to 29 min (80 atoms, 48 k-points, bands at 37 k-points) on 16 vCPUs (AMD EPYC), summing to 76 min.", "The learned potential PET-OMat, relaxations of the shaken end members, with the choice of their supercell (80 atoms): 32 s on 4 vCPUs (Intel Xeon).", "icet and the learned potential PET-OMat, search for a special quasirandom structure, and its relaxation to start DFT from (80 atoms): 32 s on 4 vCPUs (Intel Xeon).", "HSE06 single point with band energies (80 atoms, 8 k-points, bands at 2 k-points, spin-polarised): 7.7 min on 32 vCPUs (AMD EPYC).", "Together these used 46 vCPU-hours.", "Its runs, timed or not, include those on its pure end members."]}}